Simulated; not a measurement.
{"step": "Hf(CH3O)(MeCp)2N* → Hf(CH3O)(MeCp)2* + N*", "abbreviations": {"MeCp": "methylcyclopentadienyl, C6H7"}, "face": "HfN(100)", "about": "Part of a network of reactions for the thermal atomic layer deposition of HfN on itself. The slab was cut from the crystal at rev-vdW-DF2's lattice (a = 4.529 Å), and is 6.9 Å thick, with its lowest 50% of atoms held and Hf and N outermost. In rev-vdW-DF2 it had the lowest surface energy of 6 endings with the film's own formula, of 6 low-index faces that aren't polar, each in its smallest cell. In rev-vdW-DF2's tests of this slab with Cl, CO and an adatom, a finer k-mesh than the energies' moved an energy of adsorption by up to 0.02 eV (1.1%), a wider cell (where the site was the same) by 0.01 eV (0.6%), and more held layers by 0.07 eV (3.0%), where the percentages are of those energies' mean size. Its low work function can bring the program's warning of density in the vacuum, but 7.5 Å more vacuum moved the energies of NH₃, NH₂ and Br by at most 0.001 eV (0.1% of their binding). Vibrations are taken on a rigid slab, so by the reduced mass the stretch of a bond to one of its N, other than H's, can be a quarter or more too low.", "method": "Plane-wave PAW DFT in our DFT code. rev-vdW-DF2 made the structures and vibrations, from starts that learned potentials proposed, and r²SCAN+rVV10, optB88-vdW and RPBE are single points on those structures. optB88-vdW is close kin to rev-vdW-DF2, so their agreement shows little, and RPBE has no dispersion, so it binds large fragments too weakly. A star marks what is adsorbed. Each fragment is alone in its cell on a clean face, where a film that grows is crowded and rough. Energies are electronic, with no zero-point energy unless they say so. The slab is Hf60N60, with its lowest 60 atoms held, in a cell of 1.54 nm² by 27.5 Å, with a dipole correction. Its k-mesh is 2×2 shifted for structures and 3×3 shifted for energies, which are extrapolated from a Gaussian smearing of 0.2 eV. Each energy had a search for lower electronic states. rev-vdW-DF2's also tested for a magnet, and the other methods have spin only where it found one. Wavenumbers are with the slab held still, so by the reduced mass the stretch of a bond to one of its atoms is too low, by up to about half where that atom is much the lighter. Reactants and products are each at their lowest found, and apart, from runs that aren't among those timed here. Atoms count as bonded within 1.22 times the sum of their covalent radii plus 0.1 Å, and hollows of different stacking aren't told apart.", "search": "The learned potential PET-MAD began 18 scans and 40 guesses with the bonds half made, and refined the lowest, which it also tried at 24 other places. Another learned potential climbed from 32 copies of the lowest tops. DFT tried 4 of the lowest paths, and a lower one may exist. Moves between sites and conformers are taken to be faster than the step. One calculator jumped between all these structures, which is the likely cause of any warning on its trajectory's energy.", "known_errors": ["Against 15 barriers of small molecules on Ru, Rh, Ir and NiAl, derived from measurements (three are those of functionals that match molecular beams, one of them RPBE), the mean absolute error was 0.41 eV (46% of the mean size) in rev-vdW-DF2, 0.50 (55%) in r²SCAN+rVV10, 0.35 (39%) in optB88-vdW and 0.16 (18%) in RPBE. On average rev-vdW-DF2 put the 7 from the gas 0.56 eV (77%) too low, the 5 splittings on the surface 0.29 eV (31%) too low and the 3 recombinations 0.28 eV (22%) too high. In rev-vdW-DF2, 29 differences between them of over 0.2 eV (0.87 on average) were 58% off, and 86% had the right sign. So rev-vdW-DF2 missed our pass mark (0.2 eV and 25%, with differences under 50% off and 85% right in sign). RPBE met it. Trends between faces are barely tested. No measured case had a halogen, a precursor or a large ligand, or was on Mo or a silicide.", "In all 26 whole reactions that were checked against tabulated enthalpies (of metal halides, carbonyls and RuO₄), all four methods put the way from the gaseous precursor to the film too far uphill, by a mean 1.6 to 1.9 eV a molecule (47% to 57% of the mean size). Their spread doesn't show this error, and how it's shared among the steps is unknown.", "A random 162 steps were searched again on PET-MAD alone, about three times as hard and from another seed. In rev-vdW-DF2 its top was over 0.1 eV lower (about 14% of a typical barrier) in 24, and that much higher in 11. Only 10 of the lower ones were converged saddles that lead to the products, and those were at most 0.5 eV lower.", "As a test of the program alone, VASP made r²SCAN+rVV10 single points on the same structures for 1099 steps of smaller fragments without spin. Its barriers differed from our DFT code's by a mean 0.004 eV (0.6% of their mean size), and by at most 0.03."], "outcome": "The top is a saddle that was converged on DFT's forces, with a negative curvature along its mode. DFT relaxations from its two sides gave the structures before and after it. Those could stop at 0.05 eV/Å, so either may be a shelf and no true minimum.", "top_above_the_reactants_eV": {"r²SCAN+rVV10": 2.79, "optB88-vdW": 2.73, "RPBE": 2.95}, "reaction_energy_eV": {"rev-vdW-DF2": 2.19, "r²SCAN+rVV10": 2.19, "optB88-vdW": 2.25, "RPBE": 2.59, "range": "0.40 eV, 17% of their mean size (0.06 eV without RPBE)", "signs": "agree"}, "rates": {"about": "By transition-state theory, at kT/h over the highest in free energy of the top and the two sides, with no tunnelling, diffusion or count of equivalent paths. Where two fragments meet, a constant is per site, and is to be multiplied by both coverages. The adsorbate's atoms vibrate harmonically on a rigid slab, with imaginary modes and those under 50 cm⁻¹ raised to that, which understates the entropy of what is loosely bound.", "°C": [200, 300, 400], "forward": {"rev-vdW-DF2_zero_point_change_to_the_top_eV": -0.06, "rev-vdW-DF2_prefactor_over_the_top_at_300_°C_per_s": "4.8e+12", "log10_rate_constant_per_s": {"rev-vdW-DF2": [-16.4, -11.3, -7.7], "r²SCAN+rVV10": [-16.5, -11.4, -7.8], "optB88-vdW": [-15.9, -10.9, -7.3], "RPBE": [-18.2, -12.8, -8.9], "range": [2.3, 1.9, 1.6], "range_without_RPBE": [0.6, 0.5, 0.5]}}, "backward": {"rev-vdW-DF2_zero_point_change_to_the_top_eV": -0.04, "rev-vdW-DF2_prefactor_over_the_top_at_300_°C_per_s": "9.8e+12", "log10_rate_constant_per_s": {"rev-vdW-DF2": [7.1, 8.1, 8.9], "r²SCAN+rVV10": [6.9, 8.0, 8.8], "optB88-vdW": [8.1, 9.0, 9.6], "RPBE": [9.5, 10.1, 10.6], "range": [2.6, 2.1, 1.8], "range_without_RPBE": [1.2, 1.0, 0.8]}}}, "in_rev-vdW-DF2": {"apart": {"Hf(CH3O)(MeCp)2N*": "Hf to 1 Hf; O to 1 Hf; N to 1 Hf", "Hf(CH3O)(MeCp)2*": "Hf to 4 Hf and 1 N; C to 1 Hf (×2); H to 1 Hf (×2); O to 1 Hf", "N*": "N to 2 Hf"}, "along_the_path": {"before": {"eV_against_the_top_on_the_structures_mesh": -2.75, "parting_Hf1–N33_Å": 1.92, "bonded": "Hf to 1 Hf; O to 1 Hf; N to 1 Hf"}, "top": {"eV_against_the_top_on_the_structures_mesh": 0.0, "parting_Hf1–N33_Å": 3.21, "bonded": "Hf to 2 Hf; H to 1 Hf; O to 1 Hf; N to 2 Hf"}, "after": {"eV_against_the_top_on_the_structures_mesh": -0.24, "parting_Hf1–N33_Å": 3.79, "bonded": "Hf to 2 Hf; O to 1 Hf; N to 2 Hf"}}, "at_the_top": {"bonds_to_the_slab_Å": {"Hf1–Hf(s)": [3.08, 3.7], "H14–Hf(s)": [2.29], "O32–Hf(s)": [2.24], "N33–Hf(s)": [2.0, 2.05]}, "own_bonds_Å": {"Hf1–C6": 2.74, "C2–C6": 1.49, "Hf1–C7": 2.54, "C6–C7": 1.41, "Hf1–C9": 2.41, "C7–C9": 1.44, "Hf1–C11": 2.52, "C9–C11": 1.42, "Hf1–C13": 2.67, "C6–C13": 1.42, "C11–C13": 1.43, "Hf1–C19": 2.62, "C15–C19": 1.5, "Hf1–C20": 2.5, "C19–C20": 1.43, "Hf1–C22": 2.46, "C20–C22": 1.43, "Hf1–C24": 2.5, "C22–C24": 1.41, "Hf1–C26": 2.57, "C19–C26": 1.42, "C24–C26": 1.42, "Hf1–O32": 2.12, "C28–O32": 1.43}, "bader_charge_e": -1.72, "bader_charges_e": {"Hf1": 1.7, "C2": -0.02, "C6": -0.07, "C7": -0.16, "C9": -0.19, "C11": -0.16, "C13": -0.19, "C15": -0.01, "C19": -0.09, "C20": -0.17, "C22": -0.16, "C24": -0.14, "C26": -0.16, "C28": 0.48, "O32": -1.21, "N33": -1.39}, "work_function_eV": {"clean": 2.87, "with_it": 2.62}, "d_band_centre_of_the_bonded_atoms_when_clean_eV": 1.44, "largest_move_of_a_slab_atom_Å": 0.52, "wavenumbers_cm-1": "16i 37 58 71 77 85 92 98 104 127 144 161 168 172 194 211 224 250 253 267 270 283 308 324 334 341 352 409 421 556 570 586 590 595 619 621 661 734 770 789 797 819 824 837 845 874 914 923 954 970 993 1003 1018 1029 1030 1034 1036 1055 1065 1129 1143 1187 1192 1220 1226 1327 1341 1347 1349 1370 1383 1385 1398 1412 1419 1421 1428 1440 1455 1470 1479 1488 2809 2826 2878 2910 2932 2937 2968 2978 2991 3000 3059 3100 3114 3122 3138 3143 3155", "structure_Å": "Hf1 0.00 0.00 3.12; C2 3.48 -1.57 3.34; H3 4.06 -1.39 4.25; H4 3.88 -2.47 2.84; H5 3.59 -0.69 2.67; C6 2.03 -1.76 3.65; C7 1.35 -1.35 4.81; H8 1.81 -0.82 5.64; C9 -0.02 -1.79 4.74; H10 -0.76 -1.70 5.53; C11 -0.17 -2.48 3.51; H12 -1.07 -2.99 3.17; C13 1.08 -2.42 2.82; H14 1.32 -3.13 2.02; C15 -2.45 2.75 2.83; H16 -3.25 2.96 3.56; H17 -2.85 1.97 2.15; H18 -2.27 3.70 2.28; C19 -1.20 2.30 3.51; C20 0.15 2.49 3.09; H21 0.51 3.06 2.23; C22 1.02 2.01 4.12; H23 2.10 2.00 4.05; C24 0.21 1.47 5.14; H25 0.55 1.02 6.07; C26 -1.15 1.62 4.75; H27 -2.02 1.32 5.33; C28 -3.05 -0.75 3.04; H29 -3.26 -1.82 2.83; H30 -2.87 -0.63 4.12; H31 -3.94 -0.16 2.76; O32 -1.92 -0.31 2.28; N33 2.67 1.04 1.69; Hf(s) -2.04 -0.17 0.04; Hf(s) 1.17 0.65 0.35; Hf(s) 1.75 -2.53 -0.16; Hf(s) 4.00 1.36 0.22"}}, "notes": ["Whatever has over nine atoms other than H is in a wider cell than the rest. Each energy is taken against its own cell's clean slab."], "run_times": ["a search for a fragment's poses with the learned potential PET-MAD (153 atoms): 1,199 s on 16 vCPUs (AMD EPYC).", "a search for a step's saddles with the learned potential PET-MAD (153 atoms): 3,541 s on 16 vCPUs (AMD EPYC).", "a run of our DFT code that needed more memory, 8 runs (120 to 153 atoms): 345 to 23,280 s each on 16 vCPUs (AMD EPYC, Intel Xeon).", "rev-vdW-DF2 search for a saddle and its ends in our DFT code, with the learned potential PET-MAD choosing the steps (153 atoms): 8,959 s on 32 vCPUs (AMD EPYC).", "rev-vdW-DF2 relaxation of a slab in our DFT code (120 atoms): 125 s on 16 vCPUs (AMD EPYC).", "rev-vdW-DF2 single point on a slab in our DFT code, with a search for lower electronic states, 2 runs (120 to 153 atoms): 702 to 1,102 s each on 32 vCPUs (AMD EPYC, Intel Xeon).", "r²SCAN+rVV10 single point on a slab in our DFT code, with a search for lower electronic states, 2 runs (120 to 153 atoms): 924 to 994 s each on 16 vCPUs (Intel Xeon).", "optB88-vdW single point on a slab in our DFT code, with a search for lower electronic states, 2 runs (120 to 153 atoms): 253 to 323 s each on 16 vCPUs (AMD EPYC, Intel Xeon).", "RPBE single point on a slab in our DFT code, with a search for lower electronic states, 2 runs (120 to 153 atoms): 177 to 226 s each on 16 vCPUs (AMD EPYC, Intel Xeon).", "rev-vdW-DF2 single point on a slab in our DFT code, with a search for lower electronic states (120 atoms): 122 s on 16 vCPUs (AMD EPYC).", "searches for saddles and their ends with a learned potential, and not DFT (153 atoms): 33 s on one shared H100.", "rev-vdW-DF2 search for a saddle and its ends in our DFT code, with the learned potential PET-MAD choosing the steps (153 atoms): 5,963 s on 16 vCPUs (Intel Xeon).", "rev-vdW-DF2 force constants of an adsorbate by finite differences in our DFT code, 6 runs (153 atoms): 1,461 to 1,998 s each on 32 vCPUs (AMD EPYC, Intel Xeon)."]}